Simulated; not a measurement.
{"material": "amorphous SiO₂/largely crystalline HfO₂ with an oxide layer of 50% Dy and 50% Pa", "family": "dipole layers between amorphous silica and largely crystalline hafnia", "design": {"dopant": "Dy", "codopant": "Pa", "share": 50}, "added_cations_1e14_per_cm2": {"Dy": 3.63, "Pa": 3.63}, "method": "Learned potentials made this structure. NEP89 quenched the two films, and PET-MAD relaxed them, and then, with every mass set to 25 u, melted the middle of the stack at 5000 K, held it at 3200 K for 4.5 ps, cooled it to 1400 K in 9 ps and then to 100 K, and relaxed it. r²SCAN in our DFT code at 500 eV (PAW, Γ point, dipole correction) then relaxed it for up to 12 steps, towards 0.12 eV/Å. Atoms tagged 0 stayed where the potentials put them, and those tagged 2 moved as one body. The undoped stacks' and crystalline oxides' values were calculated beforehand in our DFT code, with the same PAW files. A threshold shift is the vacuum step of a blank, which is the same stack with a layer of HfO₂, less this stack's. The learned potential is poor for open 4f shells, so it melted Y in place of Dy, and only the DFT relaxation tells the two apart. There Dy is trivalent, with its 4f electrons held in the core, so their levels are left out of the gap.", "check_against_measurements": "This method missed its check: for six elements, differences between mean shifts were 0.32 V off, where 0.25 was allowed and predicting no change gives 0.44. That supports a large change's direction, and not its size. The other quantities are unchecked. Measured with Dy alone, in other stacks: about −0.25 V from a 1 nm cap, of which an unknown share reached the interface (Van Elshocht et al., Journal of Vacuum Science and Technology B 27, 209, 2009). No measured shift was compared for Pa.", "limits": "There is no silicon channel, gate metal or fixed charge, and the layer was put at the interface by hand. The potentials have no explicit long-range electrostatics. PET-MAD's energies favour large dipoles more than r²SCAN's do, so it probably exaggerates differences between layers. The slab's free faces can set its gap. The melt's height is fixed by an assumed volume for each oxide, which the added thickness mostly repeats.", "note": "This is one small glass. Its step scatters from glass to glass by 0.6 to 1.2 V, depending on the layer, so only the mean of many is a prediction. A state's shares are as our DFT code divides it among the atoms, and another division would give other shares.", "caution": "Some of these results are doubtful; see the notes after them.", "zero_of_the_shifts": "The blank only adds HfO₂ to HfO₂, which should shift nothing, yet its vacuum step lies 0.26 ± 0.05 V from that of the stack with no layer, for an unknown cause. So the zero of these shifts is unsure by about that much, and those from the blank were mostly more negative than the measured ones. This layer's mean shift is negative from the blank and positive from the stack with no layer, so the calculation doesn't show which way it moves a threshold.", "threshold_shift_of_all_cells_V": {"mean": -0.192, "standard_error": 0.068, "cells": 128, "mean_from_the_stack_with_no_layer": 0.073}, "r2SCAN": {"vacuum_step_hafnia_less_silica_eV": -1.611, "slab_gap_eV": 2.89, "highest_filled_state_shares": {"O": 0.94, "Si": 0.03, "Hf": 0.0, "Dy": 0.0, "Pa": 0.02}, "lowest_empty_state_shares": {"O": 0.09, "Si": 0.0, "Hf": 0.0, "Dy": 0.0, "Pa": 0.9}, "threshold_shift_V": 0.645, "largest_force_left_eV_per_angstrom": 0.07, "dopants": {"Dy": {"effective_coordination_number": 5.26, "oxygen_bond_angstrom": 2.242, "share_of_its_oxygens_on_Si": 0.47, "share_of_its_oxygens_on_Hf": 0.42}, "Pa": {"effective_coordination_number": 5.18, "oxygen_bond_angstrom": 2.161, "share_of_its_oxygens_on_Si": 0.37, "share_of_its_oxygens_on_Hf": 0.37}}, "Si_O_Si_bridges": 42, "oxygens_on_one_Si": 13, "O_O_bonds": 0}, "HSE06_on_that_structure": {"vacuum_step_hafnia_less_silica_eV": -1.71, "slab_gap_eV": 4.413}, "structure_from_the_learned_potentials": {"cell_angstrom": [10.5, 10.5, 29.0], "elements": "O Si Si Si O O O Si O O O O O O O Si O O Si Si O O Si O O Si O O Si O Si O Si O Si O O O Si O O O O O Si Si O O O Si O O O O Si O O Si O O O O O Si O Si O Si Si Si O O O O Hf O O O Hf Hf O Hf O Hf Hf O O Hf O O O O Hf O O O O Hf Hf O O O Hf O O Hf O O O O Hf O Hf Hf O O Hf Hf Hf O O O O O O O O O Hf O O Hf Hf Hf Hf O O O O Hf O O O O O Dy Dy O O O Pa O O O Pa Pa O Pa Dy O O O O Dy O O O O", "tags": "000101011001010100111011011100010111100000010000100101010111101011000101121212111112222212121112122222221121222112121211212212111121221211222111111111111111111111111111", "positions_angstrom": [[7.743, 0.365, 5.457], [9.655, 6.299, 8.076], [7.18, 1.645, 6.332], [8.593, 5.945, 10.758], [1.966, 5.513, 5.659], [2.692, 4.012, 9.573], [10.245, 7.582, 7.291], [2.065, 9.262, 10.246], [0.673, 10.226, 10.533], [6.762, 8.245, 5.262], [7.498, 1.3, 7.91], [9.828, 1.93, 10.478], [8.402, 5.485, 7.425], [2.44, 5.983, 13.645], [0.429, 5.288, 7.997], [9.345, 7.302, 13.377], [3.124, 0.401, 6.683], [3.268, 7.054, 7.421], [7.05, 7.838, 15.208], [2.079, 3.601, 11.017], [7.044, 6.399, 10.949], [9.973, 4.476, 5.706], [5.58, 5.706, 10.955], [4.643, 6.067, 12.224], [5.882, 6.712, 7.25], [6.541, 2.872, 11.936], [9.385, 6.307, 12.125], [7.186, 9.884, 9.987], [1.796, 0.036, 7.553], [5.55, 1.588, 6.133], [4.544, 6.226, 8.008], [5.553, 7.216, 15.294], [3.195, 3.532, 8.1], [9.224, 6.797, 9.533], [9.624, 3.308, 11.51], [3.41, 4.274, 16.951], [10.074, 8.684, 12.903], [1.057, 1.199, 8.448], [6.973, 10.341, 8.459], [4.412, 6.795, 5.123], [4.245, 4.676, 7.626], [9.366, 8.758, 5.271], [4.045, 2.17, 8.208], [5.859, 4.111, 11.136], [7.913, 9.271, 5.852], [8.308, 4.665, 6.028], [7.144, 5.593, 5.224], [2.264, 9.379, 8.599], [5.807, 2.284, 13.28], [2.872, 6.86, 5.844], [5.365, 10.351, 8.101], [4.816, 6.233, 9.608], [7.734, 9.245, 7.5], [3.153, 3.851, 12.204], [6.051, 6.814, 5.638], [7.313, 1.278, 16.642], [7.751, 3.126, 6.002], [6.735, 0.148, 11.344], [7.816, 7.433, 13.854], [6.676, 9.383, 15.283], [8.819, 4.385, 10.479], [1.903, 3.441, 7.088], [6.105, 4.158, 16.429], [0.908, 4.65, 6.565], [8.12, 3.054, 12.343], [3.663, 5.108, 13.147], [0.64, 10.018, 6.582], [0.274, 8.526, 6.091], [4.538, 0.976, 7.251], [0.738, 1.285, 10.005], [1.712, 7.989, 5.453], [5.563, 10.061, 12.291], [0.559, 6.219, 17.936], [2.106, 5.8, 22.056], [9.968, 2.219, 19.715], [10.079, 2.304, 21.849], [8.716, 7.523, 19.918], [2.106, 9.3, 22.058], [4.301, 2.207, 19.752], [4.551, 5.69, 19.862], [1.612, 0.322, 16.262], [10.03, 5.916, 19.71], [3.193, 7.136, 16.708], [3.572, 9.299, 23.456], [6.236, 0.556, 22.354], [7.352, 2.307, 22.057], [4.824, 5.805, 21.872], [6.236, 7.554, 22.354], [2.561, 2.463, 14.894], [4.867, 0.553, 23.829], [6.129, 4.277, 20.168], [7.682, 4.056, 23.873], [9.765, 9.322, 19.737], [5.801, 9.164, 18.07], [7.876, 7.213, 16.477], [7.349, 9.305, 22.059], [8.285, 9.362, 18.28], [3.572, 2.298, 23.456], [8.829, 2.304, 23.437], [10.121, 7.554, 23.804], [7.681, 0.557, 23.872], [10.077, 5.803, 21.849], [3.571, 5.799, 23.454], [4.824, 9.304, 21.873], [0.785, 7.502, 20.194], [1.888, 0.427, 18.392], [2.424, 7.548, 23.872], [8.447, 5.477, 18.373], [2.424, 4.049, 23.872], [4.867, 7.55, 23.829], [0.992, 0.549, 22.337], [5.98, 7.599, 20.213], [1.992, 7.658, 18.288], [0.992, 4.049, 22.334], [8.724, 0.574, 19.978], [2.424, 0.549, 23.877], [6.898, 4.056, 18.278], [8.829, 5.803, 23.436], [4.605, 5.712, 16.234], [3.488, 4.048, 19.865], [10.122, 4.051, 23.805], [5.645, 6.009, 18.122], [10.12, 0.554, 23.804], [4.867, 4.053, 23.83], [3.322, 0.443, 20.012], [4.825, 2.306, 21.873], [5.894, 0.466, 20.143], [5.694, 2.333, 18.337], [4.58, 9.282, 19.71], [3.428, 7.398, 19.687], [2.107, 2.298, 22.058], [7.239, 7.616, 18.507], [0.991, 7.55, 22.334], [8.828, 9.303, 23.437], [7.247, 0.691, 18.492], [7.351, 5.804, 22.057], [9.434, 0.658, 14.738], [8.274, 2.684, 18.756], [7.682, 7.554, 23.871], [6.236, 4.055, 22.355], [10.077, 9.304, 21.849], [10.367, 2.45, 12.882], [0.726, 0.534, 20.18], [3.263, 1.836, 17.897], [0.649, 9.204, 18.252], [4.429, 9.108, 16.048], [7.123, 0.878, 14.612], [0.598, 4.155, 11.278], [1.934, 1.961, 10.878], [6.391, 1.645, 10.848], [0.568, 1.945, 15.69], [10.115, 3.704, 15.815], [1.588, 0.199, 13.356], [1.858, 7.893, 10.996], [3.729, 0.391, 12.974], [10.081, 0.376, 12.721], [4.695, 0.687, 15.133], [4.272, 2.639, 16.076], [1.787, 7.858, 13.156], [10.333, 6.821, 14.556], [0.42, 1.88, 17.975], [3.211, 10.098, 11.068], [3.494, 9.056, 13.98], [9.702, 5.755, 16.323], [3.233, 9.375, 18.028], [7.956, 0.167, 12.418], [4.457, 4.606, 14.476], [0.274, 4.07, 20.142]]}, "structure_after_r2SCAN": {"cell_angstrom": [10.5, 10.5, 29.0], "elements": "O Si Si Si O O O Si O O O O O O O Si O O Si Si O O Si O O Si O O Si O Si O Si O Si O O O Si O O O O O Si Si O O O Si O O O O Si O O Si O O O O O Si O Si O Si Si Si O O O O Hf O O O Hf Hf O Hf O Hf Hf O O Hf O O O O Hf O O O O Hf Hf O O O Hf O O Hf O O O O Hf O Hf Hf O O Hf Hf Hf O O O O O O O O O Hf O O Hf Hf Hf Hf O O O O Hf O O O O O Dy Dy O O O Pa O O O Pa Pa O Pa Dy O O O O Dy O O O O", "tags": "000101011001010100111011011100010111100000010000100101010111101011000101121212111112222212121112122222221121222112121211212212111121221211222111111111111111111111111111", "positions_angstrom": [[7.743, 0.365, 5.457], [9.655, 6.299, 8.076], [7.18, 1.645, 6.332], [8.564, 5.957, 10.743], [1.966, 5.513, 5.659], [2.666, 4.038, 9.548], [10.245, 7.582, 7.291], [2.063, 9.303, 10.242], [0.648, 10.254, 10.505], [6.762, 8.245, 5.262], [7.498, 1.3, 7.91], [9.811, 1.941, 10.496], [8.402, 5.485, 7.425], [2.439, 6.126, 13.631], [0.429, 5.288, 7.997], [9.278, 7.406, 13.285], [3.124, 0.401, 6.683], [3.268, 7.054, 7.421], [6.935, 7.971, 15.066], [2.023, 3.664, 10.977], [7.026, 6.437, 10.912], [9.973, 4.476, 5.706], [5.565, 5.747, 10.916], [4.647, 6.12, 12.189], [5.882, 6.712, 7.25], [6.484, 2.9, 11.836], [9.321, 6.296, 12.136], [7.142, 9.863, 9.985], [1.796, 0.036, 7.553], [5.55, 1.588, 6.133], [4.544, 6.226, 8.008], [5.431, 7.368, 15.112], [3.195, 3.532, 8.1], [9.24, 6.795, 9.539], [9.591, 3.342, 11.52], [3.343, 4.417, 16.823], [9.998, 8.747, 12.729], [1.057, 1.199, 8.448], [6.973, 10.341, 8.459], [4.412, 6.795, 5.123], [4.245, 4.676, 7.626], [9.366, 8.758, 5.271], [4.045, 2.17, 8.208], [5.833, 4.145, 11.035], [7.913, 9.271, 5.852], [8.308, 4.665, 6.028], [7.144, 5.593, 5.224], [2.264, 9.379, 8.599], [5.674, 2.349, 13.148], [2.872, 6.86, 5.844], [5.365, 10.351, 8.101], [4.781, 6.282, 9.6], [7.734, 9.245, 7.5], [3.078, 3.969, 12.156], [6.051, 6.814, 5.638], [7.092, 1.462, 16.493], [7.751, 3.126, 6.002], [6.651, 0.158, 11.31], [7.744, 7.584, 13.732], [6.598, 9.516, 15.195], [8.754, 4.387, 10.489], [1.903, 3.441, 7.088], [6.006, 4.332, 16.287], [0.908, 4.65, 6.565], [8.055, 3.012, 12.317], [3.612, 5.213, 13.082], [0.64, 10.018, 6.582], [0.274, 8.526, 6.091], [4.538, 0.976, 7.251], [0.729, 1.312, 9.993], [1.712, 7.989, 5.453], [5.45, 10.175, 12.265], [0.414, 6.38, 17.76], [1.922, 5.97, 21.875], [9.822, 2.392, 19.52], [9.895, 2.475, 21.668], [8.568, 7.688, 19.747], [1.923, 9.471, 21.878], [4.127, 2.38, 19.584], [4.371, 5.849, 19.689], [1.453, 0.514, 16.101], [9.891, 6.084, 19.536], [3.072, 7.308, 16.556], [3.389, 9.47, 23.275], [6.053, 0.727, 22.173], [7.168, 2.478, 21.876], [4.64, 5.976, 21.691], [6.053, 7.725, 22.174], [2.562, 2.536, 14.705], [4.684, 0.724, 23.648], [5.942, 4.441, 20.007], [7.499, 4.227, 23.692], [9.612, 9.489, 19.552], [5.647, 9.328, 17.926], [7.727, 7.337, 16.348], [7.166, 9.476, 21.878], [8.124, 9.529, 18.12], [3.388, 2.469, 23.275], [8.645, 2.475, 23.256], [9.938, 7.725, 23.623], [7.497, 0.728, 23.691], [9.894, 5.974, 21.668], [3.387, 5.97, 23.273], [4.64, 9.475, 21.692], [0.63, 7.68, 20.013], [1.724, 0.61, 18.204], [2.24, 7.719, 23.691], [8.306, 5.621, 18.243], [2.241, 4.22, 23.691], [4.684, 7.721, 23.648], [0.809, 0.72, 22.156], [5.814, 7.771, 20.045], [1.836, 7.835, 18.109], [0.808, 4.22, 22.153], [8.574, 0.744, 19.801], [2.24, 0.72, 23.696], [6.75, 4.228, 18.136], [8.645, 5.974, 23.256], [4.471, 5.88, 16.083], [3.306, 4.216, 19.706], [9.939, 4.222, 23.624], [5.496, 6.181, 17.963], [9.936, 0.725, 23.624], [4.684, 4.224, 23.649], [3.149, 0.613, 19.846], [4.641, 2.477, 21.692], [5.724, 0.65, 19.965], [5.52, 2.525, 18.168], [4.402, 9.452, 19.543], [3.264, 7.564, 19.508], [1.923, 2.469, 21.877], [7.086, 7.783, 18.363], [0.808, 7.721, 22.153], [8.644, 9.474, 23.256], [7.09, 0.862, 18.346], [7.167, 5.975, 21.876], [9.347, 0.785, 14.602], [8.106, 2.841, 18.605], [7.498, 7.724, 23.69], [6.053, 4.226, 22.174], [9.894, 9.475, 21.668], [10.349, 2.537, 12.893], [0.563, 0.714, 19.992], [3.12, 2.003, 17.725], [0.495, 9.372, 18.069], [4.345, 9.257, 15.94], [7.044, 0.987, 14.472], [0.542, 4.206, 11.228], [1.899, 2.016, 10.884], [6.376, 1.659, 10.765], [0.475, 2.138, 15.464], [9.959, 3.861, 15.628], [1.446, 0.198, 13.236], [1.863, 7.95, 11.024], [3.614, 0.557, 12.938], [9.982, 0.43, 12.606], [4.6, 0.807, 15.012], [4.23, 2.784, 15.968], [1.702, 8.01, 13.171], [10.263, 7.003, 14.496], [0.27, 2.078, 17.776], [3.171, 10.204, 11.036], [3.407, 9.224, 13.903], [9.533, 5.874, 16.191], [3.076, 9.551, 17.857], [7.875, 0.14, 12.38], [4.405, 4.663, 14.391], [0.122, 4.237, 19.971]]}, "notes_on_the_results": {"known_limit": "Where our DFT code holds a lanthanide's 4f shell in the core, it uses pslibrary's PAW files with an added f projector. That projector was set by agreement with VASP, so a repeat in VASP isn't wholly independent. "}, "run_times": ["melt and quench of 2 cells with the learned potential PET-MAD, 64 runs (168 atoms): 2,068 to 5,717 s each on 4 vCPUs (AMD EPYC, Intel Xeon).", "r²SCAN relaxation in our DFT code, 128 runs (168 atoms): 324 to 1,745 s each on 16 vCPUs (AMD EPYC, Intel Xeon).", "HSE06 single point in our DFT code, 4 runs (168 atoms): 558 to 1,203 s each on 16 vCPUs (AMD EPYC, Intel Xeon)."]}